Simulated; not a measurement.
{"series": "The residual resistivity of Rh (fcc) with Pd on sites of Rh", "what_changes": "their number", "about": "These values are gathered from the members' own records, and the series may have further members that aren't given here. A pair of members is compared in the methods that have both. The methods disagree on it if two put it in opposite orders, each by more than any stated margin, and it's otherwise too close to tell if one is within that margin. Signs are counted likewise. A percentage is null where the mean size is within the margin. Agreement between methods doesn't show that they're right.", "quantities": [{"quantity": "the residual resistivity, in µΩ·cm", "methods_and_checks": ["The Kubo–Greenwood formula on plane-wave DFT in VASP, with our own extrapolation from an added scattering rate η to none, in three random supercells of about 200 sites, with their atoms at rest after relaxations by a learned potential and then PBEsol. The cells' scatter leaves a value unsure by several per cent or more, in all the methods alike, so close members' order is unsure. We didn't calculate whether a crystal would hold so much disorder. We compared about 680 of our results with about 3 defects for each 100 sites, in PBEsol, with the dilute limit by another method and program, which they needn't match exactly. In hosts with ample carriers, about 530 defects with no spin gave a median of 0.99 times that limit, with four fifths between 0.78 and 1.22 times, and all between 0.3 and 2.5. Another 70 weak scatterers, whose limit is under 5 µΩ·cm, gave 0.8 to 2.3 times, and 34 that were run with spin 0.2 to 1.9. In semimetals and other hosts with few carriers, 46 gave 0.1 to 3.3 times. That leaves out the cases that we call unresolved and ten whose guests lay in another place, and no larger amount was compared. The functionals share these errors, so their spread is no bound on them. This method narrowly passed its lab check on crystals. r²SCAN (or PBEsol, for three with moments) was off by a factor of 1.32 on average, where our limit for passing is 1.35, against the measured residual resistivities of 21 crystals with 2 to 26% of vacancies or solutes. It gave 0.6 to 1.3 times the measured value, but 3.5 times for one nitride whose perfect crystal is unstable. It put in the right order all ten pairs that differ only in amount, and whose measured values differ by over 20%. None had interstitials or exchanged atoms, and none was of NiAl, TiN, Ru, Mo, Rh or Ir."], "members": [{"member": "5.8 for each 100 of all its sites", "r²SCAN": 4.0, "PBEsol": 3.9, "LDA": 3.8}, {"member": "25.0 for each 100 of all its sites", "r²SCAN": 13.8, "PBEsol": 13.0, "LDA": 12.9}], "agreement": {"margin": 2.0, "all methods": {"on_each_member's_sign": {"agree": 2, "disagree": 0}, "on_each_pair's_order": {"agree": 1, "disagree": 0}}, "PBEsol against r²SCAN": {"on_each_member's_sign": {"agree": 2, "disagree": 0}, "on_each_pair's_order": {"agree": 1, "disagree": 0}, "mean_difference": -0.45, "mean_absolute_difference_as_percent_of_the_mean_size": 5.1, "mean_absolute_difference_in_changes_between_members_as_percent_of_their_mean_size": 7.1}, "LDA against r²SCAN": {"on_each_member's_sign": {"agree": 2, "disagree": 0}, "on_each_pair's_order": {"agree": 1, "disagree": 0}, "mean_difference": -0.55, "mean_absolute_difference_as_percent_of_the_mean_size": 6.2, "mean_absolute_difference_in_changes_between_members_as_percent_of_their_mean_size": 7.1}}}]}